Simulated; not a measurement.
{"formula": "Na3SbS4", "space_group": "P-42_1c", "property": "the electronic and static permittivities, Born charges and optical vibrations at Γ", "method": {"name": "the dielectric response, starting from the crystal as relaxed in r²SCANh", "program": "our DFT code", "run_in": "r²SCANh", "by_quantity": ["birefringence: r²SCANh, of the electrons alone, at long wavelengths; in size", "refractive index: r²SCANh, of the electrons alone, at long wavelengths"], "in_general": "Perturbation theory gives the electronic permittivity and, except in most magnets, the Born charges. Where it can't take the ground state's functional, another stands in. Harmonic vibrations give the ions' part. Against measurements, r²SCAN's electronic permittivity was typically 5% off (HSE06's 2%), at worst 31% high or 66% low, and the top frequency 3%. Across 120 crystals, r²SCAN's static permittivity was typically 4% off below 20, and 21% above. Our DFT code gives the electrons' response and force constants. A repeat uses VASP. Our own scripts take slopes where runs give only forces or Berry phases, impose symmetry and sum rules, find the modes, and apply Gonze and Lee's formulas.", "caveats": ["Our DFT code calculated the response to a field and the vibrations at Γ by perturbation theory in r²SCANh, for the relaxed crystal. The force constants come from a coarser k-mesh than usual, and are corrected by the change that r²SCAN shows between the two. The field's k-mesh was a little too coarse. So the response is corrected by two thirds of the change that r²SCAN shows from that mesh to a converged one, since HSE06's electronic permittivity changed by about that share in our tests.", "Those differ slightly, which adds to the error of any difference between the runs, and can by itself fail a check."]}, "structure": {"cell": {"a": 7.126, "c": 7.338}, "sites": [["Na", "2a", 0, 0, 0], ["Na", "4d", 0, 0.5, 0.0792], ["Sb", "2b", 0, 0, 0.5], ["S", "8e", 0.1697, 0.2099, 0.3197]], "relaxed_in": "r²SCANh", "starting_structure": "a measured one from the Crystallography Open Database"}, "values": {"electronic_permittivity": 4.11, "static_permittivity": 12.6, "refractive_index": 2.028, "birefringence": 0.015, "lowest_optical_vibration_at_Γ_in_cm⁻¹": 27, "highest_vibration_at_Γ_without_the_longitudinal_shift_in_cm⁻¹": 400, "highest_vibration_at_Γ_with_the_longitudinal_shift_in_cm⁻¹": 411}, "notes_on_the_results": {"notes": ["Our DFT code calculated the response to a field and the vibrations at Γ by perturbation theory in r²SCANh, for the relaxed crystal. The force constants come from a coarser k-mesh than usual, and are corrected by the change that r²SCAN shows between the two. The field's k-mesh was a little too coarse. So the response is corrected by two thirds of the change that r²SCAN shows from that mesh to a converged one, since HSE06's electronic permittivity changed by about that share in our tests. Uncorrected, its mean is 4.10.", "Electronic permittivity ε∞, with the ions held: 4.13 in the plane of a and b and 4.07 along c, with a mean of 4.11. Well below the gap and above the vibrations, the mean gives a refractive index of 2.028, and the birefringence is 0.015, with the lower index for a field along c.", "Born charges in e, as means over directions: Na1 +1.26, Na2 +1.18 (principal values +1.07, +1.09 and +1.38), Sb +3.07, S −1.67 (principal values −2.17, −1.44 and −1.40).", "Static permittivity, with the ions free and the cell held: 13.4 in the plane of a and b and 11.1 along c, with a mean of 12.6. Of the 8.53 that the ions add to the mean, 3.73 comes from the vibration at 57 cm⁻¹ (kinetic energy 84% Na), 1.32 from that at 198 cm⁻¹ (60% S and 33% Na) and 0.99 from that at 74 cm⁻¹ (84% Na). The polar vibrations' mean frequency, weighted by what each adds and taken over inverse squares, is 75 cm⁻¹.", "Optical vibrations at Γ, without the longitudinal shift, run from 27 to 400 cm⁻¹, and number 45. The lowest one's kinetic energy is 58% Na and 38% S, and the highest one's 72% S and 26% Sb. With the field that a long polar wave brings, the highest frequency in any direction is 411 cm⁻¹."]}, "run_times": {"this_calculation": ["Our DFT code, r²SCANh DFPT Γ-point phonons with their ground state (16 atoms, 3×3×3 k-mesh): 13 min on 32 vCPUs (AMD EPYC).", "Our DFT code, r²SCAN DFPT Γ-point phonons with their ground state, 2 runs (16 atoms): 31 s (3×3×3 k-mesh) and 32 s (48 k-points) on 16 vCPUs.", "Our DFT code, r²SCANh single point (16 atoms, 3×3×3 k-mesh): 27 s on 16 vCPUs (Intel Xeon).", "Our DFT code, r²SCANh DFPT permittivity and Born charges with their ground state (16 atoms, 3×3×3 k-mesh): 4.1 min on 32 vCPUs (Intel Xeon).", "Our DFT code, r²SCAN DFPT permittivity and Born charges with their ground state (16 atoms, 3×3×3 k-mesh): 38 s on 16 vCPUs (Intel Xeon).", "Our DFT code, r²SCAN DFPT permittivity and Born charges with their ground state (16 atoms, 48 k-points, further k-points of its own for the field's response): 7 s on 16 vCPUs (AMD EPYC).", "Together these used 9.9 vCPU-hours."]}}